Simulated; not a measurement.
{"formula": "KAg11V4O16", "space_group": "Pbca", "property": "relaxed structure and ground state", "method": {"name": "LDA", "program": "dft", "in_general": "The crystal is relaxed with density functional theory in a plane-wave PAW code, using LDA, the local density approximation, with spin. DFT starts from a learned potential's guess (PET-MAD or PET-OMat) where that lies near the starting structure, and from the starting structure too where the guess goes far. A few collinear magnetic orders are tried wherever a moment survives, and the relaxation keeps the starting symmetry unless such an order lowers it. All this is at 0 K, for perfectly ordered crystals, without zero-point energy, spin–orbit coupling, a Hubbard U or long-range dispersion forces.", "caveats": ["Its PAW files were made for PBE, and in tests two programs' LDA formation energies typically differed by 0.01 eV per atom, and by 0.02 in oxides."]}, "values": {"volume_Å3_per_atom": 13.19, "density_g_per_cm3": 6.63, "formation_energy_eV_per_atom": -1.359, "band_gap_eV": 0.75, "least_direct_gap_eV": 0.75, "magnetic_order": "none"}, "structure": {"cell": {"a": 10.16, "b": 16.077, "c": 10.337}, "sites": [["K", "4a", 0, 0, 0], ["Ag", "4b", 0, 0, 0.5], ["Ag", "8c", 0.0273, 0.1378, 0.2771], ["Ag", "8c", 0.0317, 0.6365, 0.7897], ["Ag", "8c", 0.207, 0.6252, 0.9899], ["Ag", "8c", 0.2087, 0.1232, 0.4743], ["Ag", "8c", 0.2475, 0.2464, 0.7723], ["V", "8c", -0.0009, 0.2317, 0.9866], ["V", "8c", 0.2405, 0.0029, 0.7359], ["O", "8c", 0.0873, 0.6664, 0.4183], ["O", "8c", 0.0771, 0.0007, 0.6869], ["O", "8c", 0.0939, 0.2074, 0.5902], ["O", "8c", 0.1032, 0.1749, 0.8911], ["O", "8c", 0.1081, 0.7129, 0.1178], ["O", "8c", 0.1797, 0.0817, 0.1734], ["O", "8c", 0.1854, 0.5892, 0.6737], ["O", "8c", 0.242, 0.0033, 0.9019]], "relaxed_in": "LDA", "starting_structure": "a measured one from the Crystallography Open Database", "before_relaxation": {"space_group": "Pbca", "cell": {"a": 10.545, "b": 16.533, "c": 10.629}, "sites": [["K", "4a", 0, 0, 0], ["Ag", "4b", 0, 0, 0.5], ["Ag", "8c", 0.0185, 0.133, 0.2771], ["Ag", "8c", 0.0263, 0.632, 0.7862], ["Ag", "8c", 0.2149, 0.6259, 0.9903], ["Ag", "8c", 0.2156, 0.1233, 0.4781], ["Ag", "8c", 0.2449, 0.2462, 0.7547], ["V", "8c", 0.0012, 0.2316, 0.9866], ["V", "8c", 0.2405, 0.001, 0.7363], ["O", "8c", 0.0813, 0.6674, 0.421], ["O", "8c", 0.0836, 0.0002, 0.6836], ["O", "8c", 0.0892, 0.2055, 0.5844], ["O", "8c", 0.104, 0.1804, 0.8909], ["O", "8c", 0.104, 0.7136, 0.1089], ["O", "8c", 0.185, 0.0844, 0.1836], ["O", "8c", 0.1846, 0.5846, 0.6779], ["O", "8c", 0.2436, 0.0029, 0.8977]]}}, "measured": ["The calculation began from the structure of COD 1509622 (Jansen and Kovalevskiy, Zeitschrift fuer Anorganische und Allgemeine Chemie, 2006, doi:10.1002/zaac.200500411)."], "notes_on_the_results": {"notes": ["Relaxed KAg₁₁V₄O₁₆: space group Pbca, 128 atoms in the primitive cell, 13.19 Å³ per atom, 6.63 g/cm³", "Neighbours: K has 12 O at 2.66 to 3.33 Å [distorted KO₁₂ icosahedron]. Ag1 has 4 O (2 at 2.08 and 2 at 2.81 Å, the nearest two 180° apart) and 6 Ag (4 at 2.91 and 2 at 3.11 Å). Ag2 has 4 O at 2.09 to 2.49 Å and 2 Ag at 2.76 and 2.91 Å [AgO₄, with angles of 90 to 171°]. Ag3 has 4 O (2 at 2.11, 1 at 2.40 and 1 at 2.46 Å, the nearest two 167° apart) and 3 Ag (1 at 2.74, 1 at 2.86 and 1 at 3.11 Å) [AgO₄, with angles of 88 to 167°]. Ag4 and Ag5 have 4 O at 2.15 to 2.39 Å and 3 Ag at 2.74 to 3.01 Å [AgO₄, with angles of 83 to 158°]. Ag6 has 6 O at 2.23 to 3.03 Å and 4 Ag at 2.86 to 3.01 Å. V1 and V2 have 4 O at 1.68 to 1.77 Å [VO₄ tetrahedron, angles 106 to 116°]. O1 and O4 have 1 V at 1.68 to 1.71 Å, 3 Ag at 2.23 to 2.66 Å and 1 K at 2.94 to 3.21 Å. O2 has 1 V at 1.74 Å, 3 Ag (1 at 2.08, 1 at 2.46 and 1 at 2.49 Å) and 1 K at 3.33 Å. O3 has 1 V at 1.74 Å and 3 Ag (1 at 2.11, 1 at 2.15 and 1 at 2.52 Å). O5 has 1 V at 1.77 Å and 3 Ag (1 at 2.13, 1 at 2.18 and 1 at 2.26 Å). O6 has 1 V at 1.71 Å, 2 Ag at 2.09 and 2.33 Å and 1 K at 2.88 Å. O7 has 1 V at 1.71 Å, 3 Ag (1 at 2.11, 1 at 2.39 and 1 at 2.81 Å) and 1 K at 2.97 Å. O8 has 1 V at 1.72 Å, 3 Ag (2 at 2.22 and 1 at 2.81 Å) and 1 K at 2.66 Å. The shortest Ag–V distance is 3.03 Å, K–Ag 3.57 Å and K–V 3.59 Å.", "DFT ends in this structure both from the starting structure and from a learned potential's guess.", "Formation energy: −1.359 eV per atom, from bcc K (space group Im-3m), fcc Ag (space group Fm-3m), bcc V (space group Im-3m) and O₂ molecules.", "Magnetism: no moments. No lower state came from starting with parallel or opposed spins.", "Band gap (LDA): 0.75 eV, direct, at Γ."]}, "run_times": {"this_calculation": ["The learned potential PET-OMat, first guess at the structure, which DFT may not use (128 atoms): 26 s on 4 vCPUs (AMD EPYC).", "LDA single point, 8 runs (128 atoms): from 55 s (8 k-points, light settings) to 3.9 min (32 k-points) on 16 vCPUs, summing to 16 min.", "LDA relaxation, 2 runs (128 atoms): 85 s (8 k-points, 7 steps) and 3.4 min (18 k-points, 8 steps) on 16 vCPUs (Intel Xeon).", "LDA single point with band energies, 3 runs (128 atoms, 18 k-points): from 73 s (bands at 7 k-points) to 4.9 min (bands at 21 k-points) on 16 vCPUs, summing to 9.5 min.", "Together these used 8.0 vCPU-hours."]}}